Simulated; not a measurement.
{"formula": "SrRh6B4", "space_group": "P6/mmm", "property": "Bader charges", "method": {"name": "r²SCAN, with Bader's analysis of the density", "program": "our DFT code", "known_error": "In our tests on over 100 crystals, our DFT code's and VASP's mean charges of an element differed by 0.01 e in the median, and by about 0.3 e at most, in perchlorates, where our DFT code's match a calculation with all the electrons."}, "notes": ["Sites are numbered by element in the order of the structure's list, and are given only where an element's atoms differ by 0.05 e or more.", "A Bader charge is not an oxidation state: in a salt it's usually smaller, and in an alloy it also counts how the atoms share the space.", "Our own script averages the atoms' charges, and gives any maximum of the density on a bond between two like atoms of a non-metal or metalloid to those atoms.", "Electrons between the atoms, as in an electride, count as an atom's unless the density has a maximum there."], "structure": {"cell": {"a": 5.651, "c": 5.591}, "sites": [["Sr", "1a", 0, 0, 0], ["Rh", "6i", 0.5, 0, 0.2527], ["B", "2c", "1/3", "2/3", 0], ["B", "2d", "1/3", "2/3", 0.5]], "relaxed_in": "r²SCAN", "starting_structure": "a calculated one, made by putting other elements into a structure from the Materials Project or the Crystallography Open Database and relaxing it with the learned potential PET-OMat"}, "values": {"mean_charges_e": {"Sr": 1.42, "Rh": -0.23, "B": -0.01}, "charges_of_unlike_sites_e": {"B1": -0.04, "B2": 0.03}, "mean_basin_volumes_Å3": {"Sr": 17.2, "Rh": 17.8, "B": 7.6}}, "ground_state": {"method": "r²SCAN", "program": "our DFT code", "energy_above_hull_meV_per_atom": 57, "magnetic_order": "none"}, "run_times": {"this_property": ["Our DFT code, r²SCAN single point with Bader charges (11 atoms, 9×9×9 k-mesh): 30 s on 4 vCPUs (AMD EPYC)."]}}